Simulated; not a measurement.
{"title": "A matched pair for the selective deposition of Mo: MoCl₅, with hexyne as the inhibitor, on Cu(111) and on SiO₂", "precursor": "MoCl₅ [molybdenum pentachloride]", "inhibitor": "hexyne [3-hexyne]", "co-reactant": "H₂ [hydrogen]", "series": ["Selective deposition: MoCl₅ [molybdenum pentachloride], after hexyne [3-hexyne], on two surfaces. The first is each member in turn, and the second is amorphous SiO₂ with 4.1 OH per nm²", "Selective deposition: each precursor, after hexyne [3-hexyne], on two surfaces. The first is bare Cu(111), and the second is amorphous SiO₂ with 4.1 OH per nm²", "Selective deposition: MoCl₅ [molybdenum pentachloride], after each inhibitor, on two surfaces. The first is bare Cu(111), and the second is amorphous SiO₂ with 4.1 OH per nm²"], "method": "Plane-wave PAW DFT, on periodic slabs. Learned potentials quenched any glass and proposed the poses and paths, and r²SCAN+rVV10 refined the lowest, so it gives the structures, bond lengths and charges. The other functionals' energies are single points on those structures, with hybrids only where the slab has a gap. A lower pose or path may exist, and only a few sorts of first reaction were searched. On a layer those were up to three sorts at what is left of the surface, and one attack on the inhibitor.", "known_errors": "Such calculations failed our test of whether they predict a measured selectivity. A kinetic rule, which we fixed beforehand, turned their energies into a call of growth on one surface, on the other, or with no selectivity. It was right for 22 of 50 published cases (44%), where always saying “no selectivity” is right for 25. Of the 25 selective cases it got 6 and had 3 backwards, and it called 9 of the other 25 selective. Where all the functionals agreed it was right for 19 of 38. On 24 further cases it got 11, as does that same guess. This tests the slabs, the energies and that rule together, and says nothing of any one energy's accuracy. The simpler comparisons of rates that are given here weren't tested themselves, and neither they nor the methods' agreement should be read as a forecast of whether or where a film grows. Each surface is one small, ideal patch, which is taken to stay as it is. A rate is that of the most reactive site that was found, however scarce, so a face with few such sites can seem as reactive as one with many. Steps, grain boundaries, dirt, later reactions, the precursor's decomposition in the gas and the growth of nuclei are left out, so a ratio of first steps' rates isn't a film's selectivity. This method's transition states missed our check against measurements: r²SCAN+rVV10 put 18 of 19, mostly of small molecules on silicon and metals, lower against the gas than experiments do, and was off by 0.38 eV on average (76% of their mean size, or 3.7 decades in a rate at 250 °C), and rev-vdW-DF2 by 0.30 eV (59%). A second check judged r²SCAN+rVV10's mean errors by pass marks that we fixed beforehand. Its measurements are mostly of small molecules, and its desorptions mostly of weakly bound ones, near 200 K. The 55 free-energy barriers to desorption from metals were 22% off, mostly too high, which passes, but is no better than guessing one value for all (rev-vdW-DF2 was 30% off, mostly too low, and misses). Without Au and Ag r²SCAN+rVV10's error is 32%, which would miss. The 31 on bare oxides and graphite were 18% off, which passes (rev-vdW-DF2 was 29% off, and misses). The 20 prefactors of desorption were 1.5 decades off, mostly too high, which only just passes, but is no better than guessing one value for all. The 16 free-energy barriers to a first reaction on metals were 26% off, mostly too low, which misses (rev-vdW-DF2 was 26% off, mostly too low, and misses). The 14 free-energy barriers to a layer's decomposition on metals were 51% off, mostly too high, which misses, and is no better than guessing one value for all (rev-vdW-DF2 was 50% off, and misses). The worst was four times too high, in a perfect layer that left its fragments no free site, and 3 more layers gave no value. The 10 chances that a precursor reacts at a collision were 4.2 decades off, too high in 8, which misses, and is no better than guessing one value for all (rev-vdW-DF2 was 4.0 decades off, too high in 8, and misses). About half of those references are our estimates from the dose that saturates a face, whereas the calculation is for its best site. The 12 chances that H₂ or CH₄ reacts at a collision with a metal were 1.6 decades off, too high in 12, which passes (rev-vdW-DF2 was 1.0 decades off, too high in 10, and passes). The 43 full layers' densities were 27% off, which misses. On metals the outcome was right for 42 of 43 molecules that react on heating, and 18 of 27 that leave whole, which misses. Another 5 of its slowest cases hadn't ended. No rate was checked for a precursor of Mo, Ru or Hf, on a native oxide, or for any precursor on a layer. The SiO₂ slab isn't in its lowest form. The values here count from the slab as it was prepared, unless they say otherwise.", "definitions": "Energies are electronic ones, in eV, with no zero-point term. A binding energy, a top and a reaction energy count from the surface and the molecule apart, and are negative where they lie lower. A reaction's top is its highest saddle, or what stands in for one, and its products may lie higher still. Its barrier is that top above the whole molecule's bound state, as it's given. No barrier was searched between that state and the gas or a path's start, so the desorption barrier is taken as the binding's size. A reaction's values are those of the site where its path was followed, and its product may lie lower at another. A table of the fastest reaction's rates takes each method's own fastest at each temperature. But on a layer each reaction's way in from the gas was followed too, and gives the top where it's the harder step. A layer's loss counts from the intact layer, with any co-reactant apart. It's that of one of the better-held molecules, so a weaker one may go sooner, and the last ones later. A method that has no value for it is given r²SCAN+rVV10's in the fates. Those and the uptakes are a freshly dosed layer's, before any co-reactant. A star marks what is bound to the surface, and ·H a molecule or ligand that has taken up a hydrogen.", "rates": {"about": "Rates are by transition-state theory, from each named method's energies on r²SCAN+rVV10's structures, with a value for each temperature. The spread is the range of the methods' logarithms. rev-vdW-DF2 and optB88-vdW are close kin, so their agreement shows little. Gases are ideal, with their translation, rigid rotation, symmetry number and spin. Calculated vibrations are r²SCAN+rVV10's harmonic ones, of the whole molecule and of the surface's light atoms that it engages. A small imaginary one counts as real, and any under 50 cm⁻¹ is raised to that. Vibrations from the clean face are r²SCAN+rVV10's harmonic ones for the same sort of state without the inhibitor, so they leave out any entropy that crowding takes. Estimated vibrations come from a rule of ours, which turns a gas's rigid motions into soft vibrations and is fitted to calculated ones, so their prefactors are only typical ones. On 919 calculated states, most of them outside that fit, it misses the free energy's thermal part by 12% on average (about 13-fold in a rate at 280 °C), and by far more with bulky ligands, so it's shifted to match a like calculated state where there is one. Every site is taken to cover 0.2 nm², to match the calculated one, to ignore its neighbours and to trap each molecule that strikes it while it's empty. Desorption follows from that by detailed balance. “At once” marks a constant over kT/h, about 10¹³ s⁻¹, where this theory fails and no spread is given. A reaction's rate is how fast an unreacted site is converted for good, if that were its only reaction. A product can fall back until its by-product leaves, or until a further step uses it up, which is assumed to take a second. Only the time that a site spends unreacted is counted, so a rate can exceed that step's. A layer's group that leaves as a molecule counts as lost only once it's in the gas. An H atom that splits off an arriving molecule on a metal is assumed not to return. The rate includes the wait for a molecule, so it can't exceed the collisions, and methods that all reach that limit may still differ on the barrier. Tunnelling, other conformers and a weakly bound molecule's free gliding are left out, so the spread isn't the whole error. These are single steps on an ideal face, and not rates of growth.", "celsius": [250, 400, 550], "pressures_Pa": {"precursor": 10, "inhibitor": 100, "co-reactant": 100}}, "surfaces": {"Cu(111)": {"is": "bare Cu(111)", "work_function_eV": {"r²SCAN+rVV10": 4.93}}, "SiO₂": {"is": "amorphous SiO₂ with 4.1 OH per nm²", "note": "This is one patch of 1.5 nm² of one glass, whose sites differ from each other and from other patches'. It has strained small rings, and hollows about 5 Å deep.", "slab's_band_edges_from_the_vacuum_eV": {"r²SCAN+rVV10": {"highest_filled": -8.15, "lowest_empty": -1.93}, "HSE06-D3(BJ)": {"highest_filled": -9.09, "lowest_empty": -1.75}}}}, "precursor_on_the_clean_surfaces": {"Cu(111)": {"cell": "0.88 nm², 64 atoms before the gas, 4×4 k-points and 510 eV", "whole_molecule": {"shortest_distances_Å": {"its Mo to the face's Cu": 2.61, "its Cl to the face's Cu": 2.32}, "its_most_stretched_bond": "Mo–Cl, by 14%", "bader_charge_of_the_bound_molecule_e": -1.17, "binding_energy_eV": {"r²SCAN+rVV10": -3.84, "rev-vdW-DF2": -2.63, "optB88-vdW": -2.68, "spread": "1.21 eV (32%)"}, "vibrations": "calculated", "desorption": {"log10_prefactor_per_second_at_400_C": 17.2, "log10_rate_constant_per_second": {"r²SCAN+rVV10": [-18.5, -10.5, -5.5], "rev-vdW-DF2": [-6.9, -1.5, 1.9], "optB88-vdW": [-7.4, -1.9, 1.6], "spread": [11.6, 9.0, 7.4]}}}, "fastest_reaction_by_r²SCAN+rVV10_at_400_C": {"equation": "MoCl₅ → MoCl₄* + Cl*", "doubts": ["Some of these results are doubtful; see the notes after them."], "sort": "scission of its Mo–Cl bond", "lengths_at_its_top_Å": {"Mo–Cl, parting": 3.39}, "bader_charge_of_the_gas's_atoms_at_its_end_e": -1.53, "reaction_energy_eV": {"r²SCAN+rVV10": -4.16, "rev-vdW-DF2": -2.82, "optB88-vdW": -2.86, "spread": "1.34 eV (32%)"}, "vibrations": "calculated", "log10_prefactor_per_second_at_400_C": 12.7, "notes_on_the_results": {"doubts": ["By r²SCAN+rVV10 at 400 °C its product mostly falls back, so its rate rests on the assumed further step, and would be higher if that is quicker, as when its parts move apart on the metal or one of them desorbs."]}}}, "SiO₂": {"cell": "1.45 nm², 101 atoms before the gas, 1×1 k-points and 540 eV", "whole_molecule": {"shortest_distances_Å": {"its Mo to the face's O": 2.28, "its Cl to the face's H": 2.11}, "bader_charge_of_the_bound_molecule_e": -0.04, "binding_energy_eV": {"r²SCAN+rVV10": -1.08, "rev-vdW-DF2": -0.9, "optB88-vdW": -1.18, "HSE06-D3(BJ)": -1.15, "spread": "0.28 eV (26%)"}, "vibrations": "calculated", "desorption": {"log10_prefactor_per_second_at_400_C": 17.6, "log10_rate_constant_per_second": {"r²SCAN+rVV10": [8.3, 10.4, 11.7], "rev-vdW-DF2": [10.0, 11.7, 12.8], "optB88-vdW": [7.4, 9.7, 11.1], "HSE06-D3(BJ)": [7.6, 9.9, 11.3], "spread": [2.6, 2.0, 1.7]}}}, "fastest_reaction_by_r²SCAN+rVV10_at_400_C": {"equation": "O–H* + MoCl₅ → O–MoCl₄* + HCl", "doubts": ["Some of these results are doubtful; see the notes after them."], "sort": "exchange of its Cl with the face's O–H", "lengths_at_its_top_Å": {"O–H, parting": 1.83, "H–Cl, forming": 1.31, "Mo–O, forming": 1.96}, "reaction_energy_with_the_by_product_in_the_gas_eV": {"r²SCAN+rVV10": -0.2, "rev-vdW-DF2": -0.15, "optB88-vdW": -0.4, "HSE06-D3(BJ)": -0.35, "spread": "0.25 eV (125%)"}, "the_same_with_the_product_settled_to_a_lower_form_which_the_rates_do_not_use_eV": {"r²SCAN+rVV10": -0.67, "rev-vdW-DF2": -0.5, "optB88-vdW": -0.65, "HSE06-D3(BJ)": -0.72, "spread": "0.22 eV (33%)"}, "desorption_barrier_of_the_by_product_eV": {"r²SCAN+rVV10": 0.34, "rev-vdW-DF2": 0.31, "optB88-vdW": 0.4, "HSE06-D3(BJ)": 0.37, "spread": "0.09 eV (26%)"}, "vibrations": "calculated", "log10_prefactor_per_second_at_400_C": 13.3, "notes_on_the_results": {"doubts": ["Another proposed path, which might be lower, came to nothing in DFT."]}}, "other_reactions": [{"equation": "MoCl₅ → MoCl₄* + Cl*", "no_result": "DFT followed it, but its top, its product or its rate was unsound, so its values are left out. As calculated it wasn't clearly faster than those that are given, though it might be."}]}}, "inhibitor_on_the_clean_surfaces": {"Cu(111)": {"cell": "0.88 nm², 64 atoms before the gas, 4×4 k-points and 510 eV", "whole_molecule": {"shortest_distances_Å": {"its C to the face's Cu": 2.06}, "its_most_stretched_bond": "C–C, by 14%", "bader_charge_of_the_bound_molecule_e": -0.64, "binding_energy_eV": {"r²SCAN+rVV10": -1.9, "rev-vdW-DF2": -1.41, "optB88-vdW": -1.36, "spread": "0.54 eV (28%)"}, "vibrations": "calculated", "desorption": {"log10_prefactor_per_second_at_400_C": 18.4, "log10_rate_constant_per_second": {"r²SCAN+rVV10": [0.7, 4.7, 7.2], "rev-vdW-DF2": [5.4, 8.4, 10.2], "optB88-vdW": [6.0, 8.8, 10.5], "spread": [5.3, 4.1, 3.3]}}}, "fastest_reaction_by_r²SCAN+rVV10_at_400_C": {"equation": "hexyne → C₆H₉* + H*, by C–H scission", "doubts": ["Some of these results are doubtful; see the notes after them."], "sort": "scission of one of its C–H bonds", "lengths_at_its_top_Å": {"C–H, parting": 1.68}, "bader_charge_of_the_gas's_atoms_at_its_end_e": -0.85, "reaction_energy_eV": {"r²SCAN+rVV10": -1.31, "rev-vdW-DF2": -0.74, "optB88-vdW": -0.63, "spread": "0.68 eV (52%)"}, "vibrations": "calculated", "log10_prefactor_per_second_at_400_C": 13.8, "notes_on_the_results": {"doubts": ["By r²SCAN+rVV10 at 400 °C its H could return within a second, so its rate holds only if that H is carried off.", "Its reaction energy is that of a lower form of the product, to which no way was calculated."]}}}}, "inhibitor_layers": {"Cu(111)": {"form": "a layer of C₆H₉ from hexyne, held by C–Cu bonds (hexyne → C₆H₉* + ½ H₂)", "molecules_in_the_cell": 4, "molecules_per_nm2": 2.7, "height_Å": 4.5, "bonds_to_the_face": {"C–Cu": {"for_each_molecule": 7.0, "mean_Å": 2.12}}, "share_of_the_face_hidden_from_above": 0.88, "widest_opening_from_above_Å": 2.2, "widest_opening_with_one_missing_Å": 3.4, "energy_of_adding_the_first_eV": {"r²SCAN+rVV10": -0.95, "rev-vdW-DF2": -0.55, "optB88-vdW": -0.5, "spread": "0.45 eV (47%)"}}, "SiO₂": {"form": "a layer of C₆H₁₁ from hexyne, held by C–O bonds, in place of some of the face's H (hexyne + H* → C₆H₁₁*)", "doubts": ["Some of these results are doubtful; see the notes after them."], "molecules_in_the_cell": 5, "molecules_per_nm2": 3.4, "height_Å": 4.4, "bonds_to_the_face": {"C–O": {"for_each_molecule": 1.0, "mean_Å": 1.39}}, "share_of_the_face_hidden_from_above": 0.94, "widest_opening_from_above_Å": 1.2, "widest_opening_with_one_missing_Å": 4.1, "face's_protons_left_in_the_cell": {"O–H": 1}, "energy_of_adding_the_first_eV": {"r²SCAN+rVV10": -1.68, "rev-vdW-DF2": -1.61, "optB88-vdW": -1.79, "HSE06-D3(BJ)": -1.78, "ωB97M-V": -1.64, "spread": "0.18 eV (11%)"}, "notes_on_the_results": {"doubts": ["By r²SCAN+rVV10 this form wouldn't be taken up in 100 s at 100 Pa and then stay for a second, between 100 and 300 °C, so the layer may not form.", "The layer with a hole lies 0.3 eV above the best packing of as many molecules, and one of its face's atoms is 1.6 Å from its place on the clean face. So the hole may be more reactive than a site that was never filled."]}}}, "precursor_on_a_full_layer": {"Cu(111)": {"cell": "1.48 nm², with 168 atoms in the slab and its layer, 2×2 k-points and a cutoff of 510 eV", "not_searched": ["No further reaction was searched, since in the learned potential the precursor reacts freely with the face itself."], "whole_molecule": {"shortest_distances_Å": {"its Cl to the face's Cu": 2.57}, "height_of_its_Mo_above_the_undisturbed_layer's_highest_heavy_atom_Å": 1.0, "bader_charge_of_the_bound_molecule_e": -0.81, "binding_energy_eV": {"r²SCAN+rVV10": -2.06, "rev-vdW-DF2": -1.51, "optB88-vdW": -1.82, "spread": "0.55 eV (27%)"}, "vibrations": "estimated", "desorption": {"log10_prefactor_per_second_at_400_C": 17.7, "log10_rate_constant_per_second": {"r²SCAN+rVV10": [-1.4, 2.9, 5.6], "rev-vdW-DF2": [3.9, 7.0, 8.9], "optB88-vdW": [0.9, 4.7, 7.0], "spread": [5.3, 4.1, 3.3]}}}}, "SiO₂": "It wasn't calculated, since this layer isn't shown to stay at any of these temperatures, by any of the methods."}, "precursor_on_a_layer_with_one_molecule_missing": {"Cu(111)": {"cell": "1.48 nm², with 153 atoms in the slab and its layer, 2×2 k-points and a cutoff of 510 eV", "doubts": ["Some of these results are doubtful; see the notes after them."], "not_searched": ["No further reaction was searched, since in the learned potential the precursor reacts freely with the face itself."], "whole_molecule": {"shortest_distances_Å": {"its Cl to the face's Cu": 2.32, "its Mo to the face's Cu": 2.59}, "height_of_its_Mo_above_the_undisturbed_layer's_highest_heavy_atom_Å": -1.1, "bader_charge_of_the_bound_molecule_e": -1.43, "binding_energy_eV": {"r²SCAN+rVV10": -3.73, "rev-vdW-DF2": -2.57, "optB88-vdW": -2.74, "spread": "1.16 eV (31%)"}, "vibrations": "estimated", "desorption": {"log10_prefactor_per_second_at_400_C": 17.7, "log10_rate_constant_per_second": {"r²SCAN+rVV10": [-17.5, -9.6, -4.7], "rev-vdW-DF2": [-6.3, -1.0, 2.4], "optB88-vdW": [-7.9, -2.2, 1.4], "spread": [11.2, 8.6, 7.1]}}}, "fastest_reaction_by_r²SCAN+rVV10_at_400_C": {"equation": "MoCl₅ → MoCl₄* + Cl*", "doubts": ["Some of these results are doubtful; see the notes after them."], "sort": "scission of its Mo–Cl bond", "lengths_at_its_top_Å": {"Mo–Cl, parting": 3.11}, "reaction_energy_eV": {"r²SCAN+rVV10": -3.59, "rev-vdW-DF2": -2.49, "optB88-vdW": -2.61, "spread": "1.10 eV (31%)"}, "vibrations": "from the clean face and estimated", "log10_prefactor_per_second_at_400_C": 13.2, "notes_on_the_results": {"doubts": ["By r²SCAN+rVV10 at 400 °C its product mostly falls back, so its rate rests on the assumed further step, and would be higher if that is quicker, as when its parts move apart on the metal or one of them desorbs.", "Its saddle wasn't followed down to the reactants and the products.", "The search moved inhibitors by up to 2.6 Å across the face, and the energies include that. No barrier to those moves was calculated, so the layer may block more than this shows."]}}, "notes_on_the_results": {"doubts": ["The search moved inhibitors by up to 2.5 Å across the face, and the energies include that. No barrier to those moves was calculated, so the layer may block more than this shows."]}}, "SiO₂": "It wasn't calculated, since this layer isn't shown to stay at any of these temperatures, by any of the methods."}, "comparison": {"about": "These are calculated steps on ideal slabs, and no forecast of whether or where a film grows, even where the methods agree. A rule that we built on such steps called 22 of 50 published cases of selective deposition rightly (44%), where always saying “no selectivity” gets 25. What follows comes from the same states as the rates above. The precursor's uptake is how often an empty site gains it for at least a second. Where the bound molecule stays that long, every collision is assumed to count, less any that a calculated saddle before that state turns back. Otherwise it's the collisions times the chance of its likeliest reaction that leaves its central atom there. It has a range where a product can fall back or carry that atom off, or where the whole molecule, if it ignored its neighbours, would fill most sites but leaves within a second, as the further step that uses that state up takes a second or no time. Where r²SCAN+rVV10 has a by-product leave within that second, its calculated exit is the further step, and gives no range. By our own criterion the inhibitor stays where a lone molecule takes the layer's form within 100 s at 100 Pa, and then can't return to the gas within a second. A form that loses an H to a metal, or an acidic one to a bare metallic nitride's N or a metal's adsorbed O (whose hop to the metal is assumed), stays instead unless it's over 0.2 eV uphill in free energy, with that H adsorbed or gone as H₂ at 0.1 Pa, and always where we lack the H's energy. The layer is then taken to be complete, unless heat removes one of its molecules, or takes one over the top of a scission on a metal (other than a β hydrogen's), within a second, which may only thin it, and the precursor then has no rate. Nor has it where a form that wouldn't last crosses such a top, or loses one of two fragments other than H, sooner than it returns to the gas. Otherwise, where no form stays the surface is taken to be clean, though a few molecules may still break there, and where only another form does, whose layer wasn't calculated, the precursor has no rate. A layer is full by our own cut-off on what a further molecule gains, and a missing molecule's site is as it was before the inhibitor came. Further bonds, cross-links and reactions of a molecule's leftover ligands are left out, and only a few sorts of loss were searched. A form that has given off a by-product is assumed not to return, though on a hydroxylated oxide it might, by taking a neighbouring OH's proton.", "the_inhibitor's_fate": {"Cu(111)": {"note": "These leave out its decomposition, which has no calculated rate.", "r²SCAN+rVV10": ["stays unless it decomposes", "stays unless it decomposes", "stays but may not fill its layer"], "rev-vdW-DF2": ["stays but may not fill its layer", "stays only if its by-product can't return", "doesn't stay"], "optB88-vdW": ["stays only if its by-product can't return", "doesn't stay", "doesn't stay"]}, "SiO₂": {"r²SCAN+rVV10": ["reacts too slowly to stay", "reacts too slowly to stay", "doesn't stay"], "rev-vdW-DF2": ["reacts too slowly to stay", "reacts too slowly to stay", "doesn't stay"], "optB88-vdW": ["reacts too slowly to stay", "reacts too slowly to stay", "doesn't stay"], "HSE06-D3(BJ)": ["reacts too slowly to stay", "reacts too slowly to stay", "reacts too slowly to stay"], "ωB97M-V": ["reacts too slowly to stay", "reacts too slowly to stay", "reacts too slowly to stay"]}}, "log10_of_the_precursor's_uptake_on_Cu(111)_over_that_on_SiO₂": {"without the inhibitor": {"r²SCAN+rVV10": [1.0, 1.8, 2.2], "rev-vdW-DF2": [2.0, 2.5, 1.9], "optB88-vdW": [0.0, 0.4, 0.3], "spread": [2.0, 2.1, 1.9]}}, "at_400_C": {"the inhibitor": "By r²SCAN+rVV10, on Cu(111) the inhibitor stays unless it decomposes, and on SiO₂ it reacts too slowly to stay. On Cu(111) the layer's form lasts only if the H that it loses is carried off. On Cu(111) no rate is given for the layer's loss by heat or H₂. On SiO₂ the inhibitor would react in about 10^4.9 s, so a longer dose or a slightly lower barrier would leave some of it. By optB88-vdW, on Cu(111) it doesn't stay.", "without the inhibitor": "By r²SCAN+rVV10, on Cu(111) the precursor binds by 3.8 eV and stays, and is assumed to be taken up at every collision, which is an upper limit, as any barrier on its way in is left out. On SiO₂ the precursor is taken up by reacting (O–H* + MoCl₅ → O–MoCl₄* + HCl), at about 10^2 s⁻¹. On SiO₂ that reaction may have an easier way than the one that is given, so the rate may be too low. Its calculated uptake is at least tenfold faster on Cu(111) by r²SCAN+rVV10 and rev-vdW-DF2, but within tenfold on the two by optB88-vdW. It's over 1 s⁻¹ on both by all 3 methods."}}, "run_times": {"about": "Measured hours of all the calculations that this pair draws on, most of which other records share. A card is a GPU.", "programs": ["dft", "dft", "PET-MAD-S 1.6.0", "simple-dftd3 1.7"], "r²SCAN+rVV10": {"core_hours": 1250.43}, "rev-vdW-DF2": {"core_hours": 111.72}, "optB88-vdW": {"core_hours": 123.38}, "HSE06-D3(BJ)": {"core_hours": 1.56, "card_hours": 0.15}, "ωB97M-V": {"core_hours": 0.7, "card_hours": 0.16}, "searches, and other runs": {"core_hours": 283.93, "card_hours": 0.17}}}